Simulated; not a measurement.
{"formula": "CaCuAgIn", "space_group": "F-43m", "property": "orbital make-up of the electronic states", "method": {"name": "r²SCAN, with Löwdin's projections of the states", "program": "our DFT code", "known_error": "In our tests on 61 crystals, our DFT code and VASP agreed within 0.05 eV on a centre and 1 point on a share nine times in ten, but another choice of orbitals often changes a share by 10 to 60% of itself, and typically moves a centre by 0.1 eV, or by 0.3 for an early metal's d and 0.7 for a metal's p."}, "notes": ["Our DFT code projects the states on free atoms' orbitals, made orthogonal by Löwdin's method, and our own script averages over energy, so counts and shares are approximate.", "A shell's centre is the mean energy of the middle 80% of its filled states, over all its element's atoms, and its marks are the means around their 10% and 90% points. Its count includes its share of the bonds, so a formally empty shell has one too.", "Energies are from the Fermi level, and states are counted down to −12 eV, or −17 for In 5s and In 5p. A shell may have gaps between its marks, so its centre is a mean and needn't be a level. Weight in a distant band can pull a mark far out, and the centre too.", "Densities of states are of both spins, and are converged to about 5%, except beside narrow peaks and in dips. Those at the Fermi level are averaged over about 0.1 eV, so beside a steep edge they take in its tail.", "The rest of the states lies in shells that aren't named, such as most elements' outer s, or in no orbital, as between the atoms. Most metals' empty p shells aren't projected on, so their neighbours' counts and shares take in part of that weight.", "The empty d shell of Ca is projected on for the shares, and not for the counts.", "The d shell of Ca is wide enough to take in part of the neighbours' states, so its weight at the Fermi level can be too high.", "These states are calculated without spin–orbit coupling, which would split In 5p."], "structure": {"cell": {"a": 6.836}, "sites": [["Ca", "4a", 0, 0, 0], ["Cu", "4c", 0.25, 0.25, 0.25], ["Ag", "4d", 0.75, 0.75, 0.75], ["In", "4b", 0.5, 0.5, 0.5]], "relaxed_in": "r²SCAN", "starting_structure": "a calculated one from the Alexandria database"}, "values": {"filled_shells": {"Cu 3d": {"electrons_per_atom": 9.8, "centre_eV": -2.75, "lower_mark_eV": -3.1, "upper_mark_eV": -2.3}, "Ag 4d": {"electrons_per_atom": 9.8, "centre_eV": -5.2, "lower_mark_eV": -5.6, "upper_mark_eV": -4.5}, "In 5s": {"electrons_per_atom": 1.5, "centre_eV": -5.64, "lower_mark_eV": -7.4, "upper_mark_eV": -1.6}, "In 5p": {"electrons_per_atom": 3.1, "centre_eV": -2.23, "lower_mark_eV": -5.2, "upper_mark_eV": -0.3}}, "states_at_the_fermi_level_per_eV_per_atom": 0.41, "mean_states_per_eV_per_atom_in_ranges_from_the_fermi_level": {"−1.5 to 0 eV": 0.41, "−0.3 to 0 eV": 0.41, "0 to 0.3 eV": 0.43, "0 to 1.5 eV": 0.29}, "shares_at_the_fermi_level_percent": {"In 5p": 44, "Ca 3d": 29, "Cu 3d": 6, "Ag 4d": 3, "In 5s": 2, "the rest": 15}, "states_at_the_fermi_level_per_eV_per_atom_of_its_element": {"Ca 3d": 0.48, "Cu 3d": 0.1, "Ag 4d": 0.056, "In 5s": 0.036, "In 5p": 0.72}}, "ground_state": {"method": "r²SCAN", "program": "our DFT code", "energy_above_hull_meV_per_atom": 133, "magnetic_order": "none"}, "notes_on_the_results": {"notes": ["Within 1.5 eV of the Fermi level the density of states, per eV and atom and averaged over about 0.1 eV, is highest (0.44) at −0.90 eV. Within 1.5 eV of the Fermi level it is lowest (0.20) at +1.40 eV."]}, "run_times": {"this_property": ["Our DFT code, r²SCAN single point with density of states, 2 runs (4 atoms, 9×9×9 k-mesh, 17×17×17 k-mesh for the density of states): 24 to 25 s each on 4 vCPUs (Intel Xeon).", "Of these, the runs added for the analysis of the shells (methods run: r²SCAN) used 96 vCPU-seconds.", "Of these, the runs added for the analysis of the Fermi level (methods run: r²SCAN) used 1.7 vCPU-minutes.", "A calculation may also rest on runs that weren't added for it."]}}